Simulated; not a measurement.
{"formula": "GaSe", "space_group": "R3m", "property": "core-level binding energy in X-ray photoemission", "of": {"line": "Se 3d5/2"}, "method": {"name": "HSE06 without the valence electrons' spin–orbit coupling, with a core electron taken out of one atom in a supercell of 48 atoms, and the valence electrons relaxed (ΔSCF)", "program": "dft", "known_error": "In our tests without moments, this calculation in HSE06 put 15 measured lines of elements past Ti too low by 0.4 to 2.8 eV, so only differences between one element's crystals should be set against measurements."}, "notes": ["The hole leaves the supercell charged. The DFT code adds 0.29 eV for its periodic images, with the electrons' permittivity of 5.7 to 7.4 that it gives in r²SCAN.", "Counted from the valence band's top, an energy tells as much of that top as of the atom's charge, and a spectrum that is counted from the Fermi level would lie higher.", "The sites of Se are numbered as the structure lists them, and a value without a site is the mean over its atoms.", "The energies are the calculation's own, with no measured line to set their scale. In the supercell, the DFT code's search for a lower state of the electrons was off. Satellites, vibrations and surfaces are left out.", "The remaining notes are on the crystal's structure and ground state.", "The gap in r²SCAN+rVV10 is typically 20 to 30% too narrow, by our tests."], "structure": {"cell": {"a": 3.755, "c": 24.09}, "sites": [["Ga", "3a", 0, 0, 0], ["Ga", "3a", 0, 0, 0.1009], ["Se", "3a", 0, 0, 0.2853], ["Se", "3a", 0, 0, 0.4823]], "relaxed_in": "r²SCAN+rVV10", "starting_structure": "a calculated one from the Materials Project"}, "values": {"binding_energy_from_the_valence_band_top_eV": 53.48, "binding_energy_from_the_valence_band_top_by_site_eV": {"Se1": 53.48, "Se2": 53.47}, "counted_from": "the valence band's top"}, "ground_state": {"method": "r²SCAN+rVV10", "program": "dft", "energy_above_hull_meV_per_atom": 0, "magnetic_order": "none"}, "notes_on_the_results": {"notes": ["The same calculation in plain r²SCAN gives a mean of 54.70 eV. Part of that difference is the core's own, and alike in all of the element's crystals.", "The energies include +0.16 eV, by which a finer search of the k-points moves their zero in the ground state's own functional."]}, "run_times": {"this_property": ["HSE06 single point (4 atoms, 96 k-points): 14 s on 16 vCPUs (AMD EPYC).", "r²SCAN DFPT permittivity and Born charges with their ground state (4 atoms, 242 k-points, 800-point k-mesh for the density and further k-points of its own for the field's response): 60 s on 4 vCPUs (AMD EPYC).", "pydefect, image-charge correction: 2 s on 4 vCPUs (AMD EPYC).", "HSE06 ΔSCF core-level binding energy from a ground state and a spin-polarised core-hole run, 2 runs (48 atoms, 8 k-points): 37 to 68 min each on 32 vCPUs.", "r²SCAN+rVV10 single point (4 atoms, 96 k-points): 5 s on 4 vCPUs (AMD EPYC).", "r²SCAN single point (4 atoms, 96 k-points): 7 s on 4 vCPUs (AMD EPYC).", "r²SCAN ΔSCF core-level binding energy from a ground state and a spin-polarised core-hole run, 2 runs (48 atoms, 8 k-points): 2.0 to 2.1 min each on 16 vCPUs (AMD EPYC).", "Together these used 57 vCPU-hours."]}}